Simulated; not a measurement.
{"formula": "Ti4Ga3", "space_group": "P6/mmm", "property": "relaxed structure and formation energy", "method": {"name": "r²SCAN", "program": "dft", "known_error": "On alloys and other crystals with few anions or none in our tests, it missed measured formation enthalpies by 0.05 eV per atom and volumes by 1.5% on average. Its competing phases and elements may have used any of our builds. Put on one zero, their energies agreed within 0.13 meV per atom in nine of ten, but about one magnetic run in fifty ended in another state."}, "notes": ["A learned potential took the relaxation's first steps, and DFT finished it. No distortion of lower symmetry was looked for, except any that an order of spins or orbitals brings, so the crystal may be unstable against one.", "The hull is built from a list of measured and predicted phases of these elements, in the same method. Most of those were relaxed by a learned potential and then loosely by DFT, which in a few left the potential's cell as it was.", "In our tests the cohesive energies of 22 transition metals missed by 0.4 eV per atom on average, and a compound carries its elements' errors in proportion.", "The states at the Fermi level are averaged over about 0.1 eV.", "A label such as Ti1 counts that element's sites, in the structure's order.", "The formation energy is relative to ω-Ti (lower in r²SCAN than its usual form) and α-Ga.", "Our list of phases has no other structure of this formula, so none was compared."], "values": {"formation_energy_eV_per_atom": -0.485, "energy_above_hull_meV_per_atom": 31, "cohesive_energy_eV_per_atom": 4.38, "band_gap_eV": 0.0, "states_at_fermi_level_per_eV_per_atom": 0.38, "unenhanced_sommerfeld_coefficient_mJ_per_K2_per_mol_of_atoms": 0.9, "density_g_per_cm3": 6.11, "volume_Å3_per_atom": 15.56, "magnetic_order": "none", "dimensions_of_bonding": 3, "is_polar": false, "nearest_neighbours_Å": {"Ti–Ti": 2.26, "Ga–Ga": 2.54, "Ti–Ga": 2.84}, "neighbours": {"Ti1": "6 Ga at 2.84 Å and 9 Ti (3 at 2.94 and 6 at 3.15 Å)", "Ti2": "8 Ti (1 at 2.26, 1 at 2.59 and 6 at 3.15 Å) and 6 Ga at 2.86 Å", "Ga": "4 Ga at 2.54 Å and 8 Ti (4 at 2.84 and 4 at 2.86 Å) [icosahedron]"}, "lowest_mixture_of_other_formulas": [{"formula": "Ti5Ga3", "space_group": "I4/mcm", "share_of_atoms": 0.571, "formation_energy_eV_per_atom": -0.507, "structure_is_from": "the Materials Project"}, {"formula": "TiGa", "space_group": "P4/mmm", "share_of_atoms": 0.429, "formation_energy_eV_per_atom": -0.527, "structure_is_from": "the Materials Project"}], "energy_above_that_mixture_meV_per_atom": 31}, "structure": {"cell": {"a": 5.088, "c": 4.859}, "sites": [["Ti", "2c", "1/3", "2/3", 0], ["Ti", "2e", 0, 0, 0.233], ["Ga", "3g", 0.5, 0, 0.5]], "relaxed_in": "r²SCAN", "before_relaxation": {"source": "a guess, made by putting other elements into a known structure and scaling its cell", "space_group": "P6/mmm", "cell": {"a": 5.045, "c": 5.119}, "sites": [["Ti", "2c", "1/3", "2/3", 0], ["Ti", "2e", 0, 0, 0.2403], ["Ga", "3g", 0.5, 0, 0.5]]}}, "notes_on_the_results": {"notes": ["No lower state came from starting with parallel spins."]}, "run_times": {"relaxation_and_ground_state": ["The learned potential PET-MAD, first guess at the structure, which DFT may not use (7 atoms): 13 s on 4 vCPUs (AMD EPYC).", "r²SCAN single point, 5 runs (7 atoms): from 7 s (7×7×7 k-mesh, light settings) to 13 s (10×10×10 k-mesh) on 4 vCPUs (AMD EPYC), summing to 51 s.", "r²SCAN relaxation (7 atoms, 8×8×8 k-mesh, 6 steps): 19 s on 4 vCPUs (AMD EPYC).", "r²SCAN single point with band energies (7 atoms, 8×8×8 k-mesh, bands at 188 k-points): 14 s on 4 vCPUs (AMD EPYC).", "Together these used 6.5 vCPU-minutes."]}}